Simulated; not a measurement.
{"formula": "Ba2AsSe5", "space_group": "Cm", "property": "relaxed structure and formation energy", "method": {"name": "r²SCAN+rVV10", "program": "dft"}, "notes": ["A learned potential took the relaxation's first steps, and DFT finished it. No distortion of lower symmetry was looked for, except any that an order of spins or orbitals brings, so the crystal may be unstable against one.", "The hull is built from a list of measured and predicted phases of these elements, in the same method. Most of those were relaxed by a learned potential and then loosely by DFT, which in a few left the potential's cell as it was.", "The states at the Fermi level are averaged over about 0.1 eV.", "A label such as Se1 counts that element's sites, in the structure's order.", "The formation energy is relative to bcc Ba, grey As and trigonal Se.", "Our list of phases has no other structure of this formula, so none was compared."], "values": {"formation_energy_eV_per_atom": -1.192, "energy_above_hull_meV_per_atom": 120, "cohesive_energy_eV_per_atom": 3.82, "band_gap_eV": 0.0, "states_at_fermi_level_per_eV_per_atom": 0.21, "unenhanced_sommerfeld_coefficient_mJ_per_K2_per_mol_of_atoms": 0.5, "density_g_per_cm3": 5.15, "volume_Å3_per_atom": 30.0, "magnetic_order": "none", "dimensions_of_bonding": 3, "is_polar": true, "nearest_neighbours_Å": {"Se–Se": 2.36, "As–Se": 2.37, "Ba–Se": 3.3}, "neighbours": {"Ba": "8 Se at 3.30 to 3.48 Å [1 more Se at 3.79 Å]", "As": "4 Se (1 at 2.37, 2 at 2.55 and 1 at 2.68 Å)", "Se1": "1 As at 2.37 Å and 4 Ba (2 at 3.36 and 2 at 3.48 Å)", "Se2": "1 Se at 2.36 Å and 1 As at 2.68 Å (Se–Se–As 110°)", "Se3": "1 Se at 2.36 Å and 4 Ba (2 at 3.40 and 2 at 3.44 Å)", "Se4": "1 As at 2.55 Å and 4 Ba at 3.30 to 3.48 Å"}, "shortest_distances_of_other_pairs_Å": {"Ba–As": 3.9}, "lowest_mixture_of_other_formulas": [{"formula": "Ba2As2Se5", "space_group": "P2_1", "share_of_atoms": 0.562, "formation_energy_eV_per_atom": -1.222, "structure_is_from": "the Materials Project"}, {"formula": "BaSe3", "space_group": "P-42_1m", "share_of_atoms": 0.375, "formation_energy_eV_per_atom": -1.266, "structure_is_from": "the Materials Project"}, {"formula": "BaSe", "space_group": "Fm-3m", "share_of_atoms": 0.062, "formation_energy_eV_per_atom": -2.395, "structure_is_from": "the Materials Project"}], "energy_above_that_mixture_meV_per_atom": 120}, "structure": {"cell": {"a": 8.379, "b": 10.774, "c": 6.746, "beta": 127.98}, "sites": [["Ba", "4b", 0, 0.244, 0], ["As", "2a", 0.1052, 0, 0.5666], ["Se", "2a", 0.2751, 0, 0.0063], ["Se", "2a", 0.4238, 0, 0.5647], ["Se", "2a", 0.7266, 0, 0.9807], ["Se", "4b", 0.4867, 0.2752, 0.5018]], "relaxed_in": "r²SCAN+rVV10", "before_relaxation": {"source": "a calculated one from the Alexandria database", "space_group": "Cm", "cell": {"a": 8.537, "b": 10.854, "c": 6.838, "beta": 127.83}, "sites": [["Ba", "4b", 0, 0.2442, 0], ["As", "2a", 0.1078, 0, 0.5714], ["Se", "2a", 0.2767, 0, 0.0102], ["Se", "2a", 0.4317, 0, 0.5685], ["Se", "2a", 0.7254, 0, 0.9867], ["Se", "4b", 0.4889, 0.2736, 0.503]]}}, "notes_on_the_results": {"notes": ["Through its 8 Se, Ba shares faces with 2 Ba, edges with 4 Ba and 2 As, and corners with 8 Ba and 2 As. Through its 4 Se, As shares edges with 4 Ba, and corners with 4 Ba.", "No moments survive from a start with parallel spins. The first, coarse run had moments, which died in the relaxation."], "on_the_method": {"known_error": "On compounds with a large volume per atom in our tests, it missed measured formation enthalpies by 0.06 eV per atom and volumes by 1.7% on average. Its competing phases and elements may have used any of our builds. Put on one zero, their energies agreed within 0.13 meV per atom in nine of ten, but about one magnetic run in fifty ended in another state."}}, "run_times": {"relaxation_and_ground_state": ["The learned potential PET-MAD, first guess at the structure, which DFT may not use (8 atoms): 19 s on 4 vCPUs (AMD EPYC).", "r²SCAN+rVV10 single point, 2 runs (8 atoms): 18 s (45 k-points, spin-polarised) and 18 s (150 k-points, light settings) on 4 vCPUs (AMD EPYC).", "r²SCAN+rVV10 single point, 2 runs (8 atoms): 11 s (150 k-points, spin-polarised, light settings) and 14 s (384 k-points) on 16 vCPUs (AMD EPYC).", "r²SCAN+rVV10 relaxation, 2 runs (8 atoms, 168 k-points, spin-polarised, 9 steps): 33 to 41 s each on 16 vCPUs (AMD EPYC).", "r²SCAN+rVV10 single point with band energies (8 atoms, 192 k-points, bands at 277 k-points): 61 s on 16 vCPUs (Intel Xeon).", "Together these used 46 vCPU-minutes."]}}